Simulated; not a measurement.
{"formula": "Cu8In3Sn", "space_group": "P3m1", "property": "optical response and colour of a metal", "method": {"name": "r²SCAN", "program": "dft", "known_error": "In our tests on 21 metals, its reflectance near 633 nm missed the measured one by 4 percentage points in the median, but by 19 to 28 in copper, TiN and AuAl₂, and in an earlier test by 38 in VN."}, "notes": ["The spectrum is that of independent particles, without local fields or spin–orbit coupling. The free electrons' damping isn't calculated, but taken as 0.1 eV. The transitions between bands are smeared by 0.1 eV, and their lifetimes, which would smooth peaks and dips, are left out.", "A reflectance is a flat surface's at normal incidence, and the colour is that of its mirror reflection in daylight. They and ε are means over polarisations. The film is free-standing and has that mean ε, and the sunlight is AM1.5G. The sphere is far smaller than the wavelength, and a value for a range is a mean over photon energy.", "r²SCAN puts the filled d bands of Cu too high, so any transitions from them begin too low, in a true metal by some tenths of an eV.", "The lowest plasmon is taken as the first energy at which ε₁ rises through zero with an ε₂ under 2, or under 5 if that zero is sharp. The strongest peak of energy loss can lie far higher. Over 8 eV ε₁ often grazes zero, so the plasmon can be many eV wide, and another zero could have counted. Its energy hasn't been tested against measurement.", "The remaining notes are on the crystal's structure and ground state.", "r²SCAN puts grey tin, the reference for Sn, about 0.1 eV per atom too far below white tin, the metal (against the real difference in Mehl et al., arXiv:2010.07168). So a metal's formation energy can be about 0.1 eV too high for each Sn atom, as our fit to measured intermetallics also finds, with a wide scatter. That changes its energy above the hull only where elemental Sn is a competing phase."], "caution": "The crystal's structure or ground state is in some doubt; see the notes after the results.", "structure": {"cell": {"a": 5.014, "c": 8.186}, "sites": [["Cu", "1a", 0, 0, 0], ["Cu", "1a", 0, 0, 0.4991], ["Cu", "3d", 0.1679, 0.8321, 0.2486], ["Cu", "3d", 0.8326, 0.1674, 0.7495], ["In", "1b", "1/3", "2/3", 0.5645], ["In", "1b", "1/3", "2/3", 0.942], ["In", "1c", "2/3", "1/3", 0.0524], ["Sn", "1c", "2/3", "1/3", 0.4393]], "relaxed_in": "r²SCAN", "starting_structure": "a calculated one from the Alexandria database"}, "values": {"unscreened_plasma_energy_of_free_electrons_eV": 6.27, "least_unscreened_plasma_energy_over_polarisations_eV": 5.63, "polarisation_of_plasmon_and_onset": "along c", "lowest_plasmon_eV": 13.6, "interband_onset_eV": null, "reflectance_percent": {"450 nm": 70, "550 nm": 72, "633 nm": 76, "650 nm": 77}, "permittivity_at_633_nm": {"ε1": -21, "ε2": 21}, "interband_ε2": {"0.5 eV": 73, "0.75 eV": 50, "1 eV": 52, "1.25 eV": 64, "1.5 eV": 43, "2 eV": 20, "3 eV": 11, "5 eV": 6.6}, "plasmonic_quality_−ε1/ε2_at_633_nm": 0.96, "colour_CIELAB": {"L*": 88, "a*": 1, "b*": 2, "C*": 3}, "sunlight_absorbed_by_an_opaque_piece_percent": 24, "daylight_through_a_10_nm_film_percent": 19, "width_of_hyperbolic_range_eV": 0.0, "absorption_of_a_small_sphere_in_water_um2_per_um3": {"400 to 700 nm": 12, "700 to 1350 nm": 2.2}, "mean_interband_ε2_from_800_to_2500_nm": 55}, "ground_state": {"method": "r²SCAN", "program": "dft", "energy_above_hull_meV_per_atom": 51, "magnetic_order": "none"}, "notes_on_the_results": {"notes": ["The free electrons' plasma energy is 6.27 eV (5.6 across c and 7.4 along c). The plasmon is given for light polarised along c, where the crystal conducts best. With the transitions between bands, the lowest plasmon lies at 13.60 eV, where that polarisation's ε₁ rises through zero and ε₂, with the free electrons' part, is 0.83.", "Up to 8 eV, the mean ε₂ of the transitions between bands has a local peak of 64 at 1.2 eV. For light polarised along c, the ε₂ of the transitions between bands is already over 1 at 0.3 eV, the lowest energy that is looked at, so no onset is given. A clear window, in which it stays under 1 just above the plasmon, is looked for only where the plasmon lies under 5 eV.", "At 633 nm, depending on the polarisation, it reflects 76% across c and 74% along c, a contrast of 3 points by the unrounded values.", "The absorption of a small sphere of it in water has no strong, clear peak between 0.5 and 5 eV, but rises to 81 μm² per μm³ by 5 eV. The sphere's plasmon needs ε₁ near −3.5 and a small ε₂.", "From 0.97 eV to 1.13 eV, ε₁ is negative for one polarisation and positive for another. But to count as hyperbolic it has to be larger in size than ε₂ in both, and no such range is 0.05 eV wide. Within that stretch it comes nearest at 1.04 eV, where ε is 3.4 + 63i across c and −43 + 49i along c.", "The remaining notes are on the crystal's structure and ground state.", "Another structure of this formula, one from Alexandria in space group R3m, lies 25 meV per atom below the crystal."]}, "run_times": {"this_property": ["r²SCAN single point with independent-particle optics (12 atoms, 450 k-points, 159 bands, k·p interpolation between the k-points): 4.7 min on 4 vCPUs (Intel Xeon)."]}}